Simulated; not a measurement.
{"formula": "Ca6RuGa2", "space_group": "P-62m", "property": "electric field gradients and quadrupole couplings", "method": {"name": "r²SCAN", "program": "dft", "known_error": "In our tests on 74 crystals, none a known magnet or with a U, 83 quadrupole couplings lay typically 10% from the measured ones, but small ones can be far off, and in four salts with nearly degenerate d orbitals Fe's Mössbauer splittings were mostly 1.6 to 3 times too large."}, "notes": ["The gradients are for atoms at rest. Vzz is the tensor's principal value of largest size. A coupling is the size of eQVzz/h, for the isotope's tabulated quadrupole moment Q (Stone, IAEA, INDC(NDS)-0833, 2021). A site's number counts its element's sites in the structure's order.", "The gradients are those of the magnetic state, whose order, uneven filling of the orbitals or slight distortion can give a site a gradient or an asymmetry that the structure's symmetry forbids. Where it makes a site's atoms differ, the largest is given. An NQR line leaves out the hyperfine field of that order, which would split it."], "caution": "Some of these results are doubtful; see the notes after them.", "structure": {"cell": {"a": 8.333, "c": 4.176}, "sites": [["Ca", "3f", 0.4046, 0, 0], ["Ca", "3g", 0.7601, 0, 0.5], ["Ru", "1a", 0, 0, 0], ["Ga", "2d", "1/3", "2/3", 0.5]], "relaxed_in": "r²SCAN", "starting_structure": "a calculated one from the Alexandria database"}, "values": {"sites": {"Ca1": {"Vzz_1e21_V_per_m2": 1.8, "asymmetry": 0.13, "isotope": "43Ca", "quadrupole_coupling_size_MHz": 1.77, "highest_NQR_line_MHz": 0.38}, "Ca2": {"Vzz_1e21_V_per_m2": 1.23, "asymmetry": 0.85, "isotope": "43Ca", "quadrupole_coupling_size_MHz": 1.22, "highest_NQR_line_MHz": 0.24}, "Ru": {"Vzz_1e21_V_per_m2": -0.28, "asymmetry": 0.0, "isotope": "101Ru", "quadrupole_coupling_size_MHz": 3.08, "highest_NQR_line_MHz": 0.923}, "Ga": {"Vzz_1e21_V_per_m2": 7.86, "asymmetry": 0.0, "Vzz_axis": "along c", "isotope": "69Ga", "quadrupole_coupling_size_MHz": 32.5, "highest_NQR_line_MHz": 16.2}}}, "ground_state": {"method": "r²SCAN", "program": "dft", "energy_above_hull_meV_per_atom": 98, "magnetic_order": "ferromagnetic", "kind_of_order_is_decided_in_this_method": false}, "notes_on_the_results": {"notes": ["By Löwdin's projections, Ga's p orbital along the axis of Vzz holds 0.77 electrons, and the two across it 0.99 each on average. These counts move charge from anions to cations, so they compare only between sites with like neighbours, and to about 0.03 electron. In our tests such counts followed large changes of a gradient, but not always those of about 10%.", "At Ca1, Ca2 and Ru, a coarser mesh of k-points may change the gradient by up to a quarter, or by 0.04 × 10²¹ V/m² where it is small.", "Where the asymmetry is near 1, Vzz's sign and axis say little.", "The remaining notes are on the crystal's structure and ground state.", "The magnetic order is undecided, since the lowest states are too close to rank with confidence. DFT often gives a metal weak moments that the real one lacks, so this one's may not be real."]}, "run_times": {"this_property": ["r²SCAN single point with electric field gradients, 2 runs (9 atoms, spin-polarised): 70 s (960 k-points) and 1.9 min (2,000 k-points) on 16 vCPUs (AMD EPYC).", "r²SCAN single point (9 atoms, 432 k-points, spin-polarised): 2.7 min on 4 vCPUs (AMD EPYC).", "Together these used 61 vCPU-minutes."]}}